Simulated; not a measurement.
{"formula": "Nb12Al3Sb", "space_group": "Pmmm", "property": "orbital make-up of the electronic states", "method": {"name": "r²SCAN, with Löwdin's projections of the states", "program": "our DFT code", "known_error": "In our tests on 61 crystals, our DFT code and VASP agreed within 0.05 eV on a centre and 1 point on a share nine times in ten, but another choice of orbitals often changes a share by 10 to 60% of itself, and typically moves a centre by 0.1 eV, or by 0.3 for an early metal's d and 0.7 for a metal's p."}, "notes": ["Our DFT code projects the states on free atoms' orbitals, made orthogonal by Löwdin's method, and our own script averages over energy, so counts and shares are approximate.", "A shell's centre is the mean energy of the middle 80% of its filled states, over all its element's atoms, and its marks are the means around their 10% and 90% points. Its count includes its share of the bonds, so a formally empty shell has one too.", "Energies are from the Fermi level, and states are counted down to −17 eV. A shell may have gaps between its marks, so its centre is a mean and needn't be a level. Weight in a distant band can pull a mark far out, and the centre too.", "Densities of states are of both spins, and are converged to about 5%, except beside narrow peaks and in dips. Those at the Fermi level are averaged over about 0.1 eV, so beside a steep edge they take in its tail.", "The rest of the states lies in shells that aren't named, such as most elements' outer s, or in no orbital, as between the atoms. Most metals' empty p shells aren't projected on, so their neighbours' counts and shares take in part of that weight.", "These states are calculated without spin–orbit coupling, which would split Sb 5p."], "values": {"filled_shells": {"Nb 4d": {"electrons_per_atom": 4.3, "centre_eV": -1.83, "lower_mark_eV": -4.1, "upper_mark_eV": -0.3}, "Al 3p": {"electrons_per_atom": 2.2, "centre_eV": -2.43, "lower_mark_eV": -4.2, "upper_mark_eV": -0.6}, "Sb 5s": {"electrons_per_atom": 1.3, "centre_eV": -10.69, "lower_mark_eV": -10.9, "upper_mark_eV": -7.7}, "Sb 5p": {"electrons_per_atom": 3.4, "centre_eV": -4.18, "lower_mark_eV": -5.2, "upper_mark_eV": -1.5}}, "states_at_the_fermi_level_per_eV_per_atom": 1.29, "mean_states_per_eV_per_atom_in_ranges_from_the_fermi_level": {"−1.5 to 0 eV": 0.99, "−0.3 to 0 eV": 1.17, "0 to 0.3 eV": 1.14, "0 to 1.5 eV": 0.56}, "shares_at_the_fermi_level_percent": {"Nb 4d": 83, "Al 3p": 6, "Sb 5p": 1, "the rest": 9}, "states_at_the_fermi_level_per_eV_per_atom_of_its_element": {"Nb 4d": 1.43, "Al 3p": 0.43, "Sb 5s": 0.031, "Sb 5p": 0.2}}, "structure": {"cell": {"a": 5.225, "b": 5.22, "c": 10.382}, "sites": [["Nb", "2i", 0.2602, 0, 0], ["Nb", "2j", 0.2407, 0, 0.5], ["Nb", "2r", 0, 0.5, 0.1213], ["Nb", "2r", 0, 0.5, 0.3696], ["Nb", "4v", 0.5, 0.2428, 0.2435], ["Al", "1f", 0.5, 0.5, 0], ["Al", "2q", 0, 0, 0.2511], ["Sb", "1h", 0.5, 0.5, 0.5]], "relaxed_in": "r²SCAN", "starting_structure": "a calculated one from the Alexandria database"}, "ground_state": {"method": "r²SCAN", "program": "our DFT code", "energy_above_hull_meV_per_atom": 32, "magnetic_order": "none"}, "notes_on_the_results": {"notes": ["Within 1.5 eV of the Fermi level the density of states, per eV and atom and averaged over about 0.1 eV, is highest (1.37) at −0.60 eV. It stays above half of that from −0.83 to +0.33 eV. Within 1.5 eV of the Fermi level it is lowest (0.28) at +0.55 eV."]}, "run_times": {"this_property": ["Our DFT code, r²SCAN single point with density of states (16 atoms, 196 k-points, 1,183-point k-mesh for the density of states): 35 s on 16 vCPUs (AMD EPYC)."]}}